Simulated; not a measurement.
{"formula": "SrYNpO6", "space_group": "P-31c", "property": "Bader charges", "method": {"name": "r²SCAN, with Bader's analysis of the density", "program": "our DFT code", "known_error": "In our tests on over 100 crystals, our DFT code's and VASP's mean charges of an element differed by 0.01 e in the median, and by about 0.3 e at most, in perchlorates, where our DFT code's match a calculation with all the electrons."}, "notes": ["A Bader charge is not an oxidation state: in a salt it's usually smaller, and in an alloy it also counts how the atoms share the space.", "Our own script averages the atoms' charges, and gives any maximum of the density on a bond between two like atoms of a non-metal or metalloid to those atoms.", "The values leave out spin–orbit coupling.", "The remaining notes are on the crystal's structure and ground state.", "Where empty 5f levels set the gap, that in r²SCAN can be far narrower than a hybrid functional's, and we haven't tested it against measurement.", "With spin–orbit coupling a gap in r²SCAN is usually too narrow, so it needn't be nearer the real one than the gap without."], "values": {"mean_charges_e": {"Sr": 1.7, "Y": 2.23, "Np": 2.9, "O": -1.14}, "mean_basin_volumes_Å3": {"Sr": 18.2, "Y": 13.0, "Np": 13.4, "O": 16.8}}, "structure": {"cell": {"a": 5.809, "c": 9.96}, "sites": [["Sr", "2b", 0, 0, 0], ["Y", "2c", "1/3", "2/3", 0.25], ["Np", "2d", "2/3", "1/3", 0.25], ["O", "12i", 0.0309, 0.3825, 0.6425]], "relaxed_in": "r²SCAN", "starting_structure": "a calculated one from the Alexandria database"}, "ground_state": {"method": "r²SCAN", "program": "our DFT code", "energy_above_hull_meV_per_atom": 96, "magnetic_order": "none"}, "run_times": {"this_property": ["Our DFT code, r²SCAN single point with Bader charges (18 atoms, 196 k-points): 34 s on 4 vCPUs (Intel Xeon)."]}}